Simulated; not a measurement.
{"formula": "RbGeBr3", "space_group": "Pna2_1", "property": "band gap under pressure", "method": {"name": "r²SCAN+rVV10, from cells of slightly less and more volume with the shape and atoms relaxed, at 0 K", "program": "dft", "known_error": "In our tests of r²SCAN on nine mostly stiff crystals without moments, the gap's dE/d ln V was on average 1.0 eV from the measured one and its dE/dP 7 meV per GPa, though a soft crystal's error per GPa can be many times that."}, "notes": ["The remaining notes are on the crystal's structure and ground state.", "The gap of a halide in r²SCAN+rVV10 is typically 25 to 35% too narrow, by our tests."], "values": {"gap_slope_with_pressure_meV_per_GPa": -441, "gap_slope_with_log_volume_eV": 5.9, "least_direct_gap_slope_with_log_volume_eV": 5.9, "hydrostatic_bulk_modulus_GPa": 13.4}, "structure": {"cell": {"a": 8.187, "b": 7.407, "c": 11.17}, "sites": [["Rb", "4a", 0.0911, 0.0395, 0], ["Ge", "4a", 0.0338, 0.5184, 0.2303], ["Br", "4a", 0.0065, 0.5799, 0.0082], ["Br", "4a", 0.1816, 0.8089, 0.2832], ["Br", "4a", 0.2051, 0.8307, 0.7104]], "relaxed_in": "r²SCAN+rVV10", "starting_structure": "a measured one from the Crystallography Open Database"}, "ground_state": {"method": "r²SCAN+rVV10", "program": "dft", "energy_above_hull_meV_per_atom": 0, "band_gap_eV": 2.12, "magnetic_order": "none"}, "notes_on_the_results": {"notes": ["With 2% less and more volume (steps of 0.02 in ln V), and the shape and atoms relaxed, the pressure changes by +0.29 and −0.25 GPa, which is a bulk modulus of 13.4 GPa. Each 1% of volume changes a by 0.41%, b by 0.32% and c by 0.27%.", "The r²SCAN+rVV10 gap changes by −120 meV when squeezed and by +116 meV when stretched, so dE/d ln V is 5.90 eV and dE/dP is −440.8 meV per GPa.", "The gap stays direct, so the least direct gap has nearly the same slope."]}, "run_times": {"this_property": ["r²SCAN+rVV10 relaxation in a fixed cell, 8 runs (20 atoms, 72 k-points): from 16 s (1 step) to 42 s (4 steps) on 16 vCPUs (AMD EPYC), summing to 4.0 min.", "r²SCAN+rVV10 single point with band energies, 3 runs (20 atoms, 18 k-points, bands at 42 k-points): 17 to 24 s each on 16 vCPUs (AMD EPYC), summing to 59 s.", "Together these used 80 vCPU-minutes."]}}